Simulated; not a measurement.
{"formula": "Ca3Ir2Al2", "space_group": "Pbcm", "property": "Mössbauer parameters", "of": {"nucleus": "193Ir"}, "method": {"name": "r²SCAN", "program": "dft", "known_error": "These runs use's own PAW data, which differ from the ground state's."}, "notes": ["Spin–orbit coupling is left out, which can move the gradients at and beside Ir. In our tests it moved some heavy elements' by next to nothing, and Bi's in Bi₂Se₃ by over half."], "structure": {"cell": {"a": 5.894, "b": 7.729, "c": 13.823}, "sites": [["Ca", "4d", 0.1232, 0.2381, 0.25], ["Ca", "8e", 0.3597, 0.6054, 0.5946], ["Ir", "8e", 0.1444, 0.5263, 0.0925], ["Al", "4c", 0.0866, 0.25, 0], ["Al", "4d", 0.3339, 0.5827, 0.25]], "relaxed_in": "r²SCAN", "starting_structure": "a calculated one from the Alexandria database"}, "values": {"sites": {"Ir": {"isomer_shift_mm_per_s": 1.33, "quadrupole_splitting_mm_per_s": -4.65, "Vzz_1e21_V_per_m2": -28.1, "asymmetry": 0.67, "Vzz_axis": "towards a neighbouring Al"}}}, "ground_state": {"method": "r²SCAN", "program": "dft", "energy_above_hull_meV_per_atom": 30, "magnetic_order": "none"}, "notes_on_the_results": {"notes": ["The parameters are for atoms at rest. Velocities are for the γ ray of 73 keV. The splitting has the sign of eQVzz, for the ground level's tabulated quadrupole moment Q of +751 mb (Stone, IAEA, INDC(NDS)-0833, 2021).", "By Löwdin's projections in the DFT code, Ir's d orbitals hold 8.33 electrons, and dxy + dx²−y² − (dxz + dyz)/2 − dz² is +0.12, with z along the axis of Vzz. These counts move charge from anions to cations, so they compare only between sites with like neighbours, and to about 0.03 electron. A positive imbalance makes Vzz more positive, but uneven p orbitals, which aren't counted, often outweigh it.", "The isomer shift is against Ir metal, from the density at the nucleus by a straight line that is fitted to the measured shifts of 7 sites. So few sites make the known error itself unsure, and five of them are complex ions, which we calculated in salts of our own choice."]}, "run_times": {"this_property": ["r²SCAN single point with electric field gradients (28 atoms, 168 k-points): 5.4 min on 4 vCPUs (Intel Xeon).", "r²SCAN single point with electric field gradients on a coarser k-mesh as a check (28 atoms, 80 k-points): 86 s on 4 vCPUs (Intel Xeon).", "r²SCAN single point (28 atoms, 150 k-points): 31 s on 16 vCPUs (Intel Xeon).", "Together these used 35 vCPU-minutes."]}}